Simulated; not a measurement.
{"formula": "K2Ag", "space_group": "P6/mmm", "property": "orbital make-up of the electronic states", "method": {"name": "r²SCAN, with Löwdin's projections of the states", "program": "our DFT code", "known_error": "In our tests on 61 crystals, our DFT code and VASP agreed within 0.05 eV on a centre and 1 point on a share nine times in ten, but another choice of orbitals often changes a share by 10 to 60% of itself, and typically moves a centre by 0.1 eV, or by 0.3 for an early metal's d and 0.7 for a metal's p."}, "notes": ["Our DFT code projects the states on free atoms' orbitals, made orthogonal by Löwdin's method, and our own script averages over energy, so counts and shares are approximate.", "A shell's centre is the mean energy of the middle 80% of its filled states, over all its element's atoms, and its marks are the means around their 10% and 90% points. Its count includes its share of the bonds, so a formally empty shell has one too.", "Energies are from the Fermi level, and states are counted down to −12 eV, or −17 for K 3p. A shell may have gaps between its marks, so its centre is a mean and needn't be a level. Weight in a distant band can pull a mark far out, and the centre too.", "Densities of states are of both spins, and are converged to about 5%, except beside narrow peaks and in dips. Those at the Fermi level are averaged over about 0.1 eV, so beside a steep edge they take in its tail.", "The empty d shell of K isn't projected on, though those of Ca, Sr and Ba are. So the other atoms' figures take in part of that weight, and can read up to about a fifth higher than they would beside one of those three."], "caution": "Some of these results are doubtful; see the notes after them.", "values": {"filled_shells": {"K 3p": {"electrons_per_atom": 6.0, "centre_eV": -16.48, "lower_mark_eV": -16.7, "upper_mark_eV": -16.3}, "Ag 4d": {"electrons_per_atom": 10.0, "centre_eV": -4.4, "lower_mark_eV": -4.5, "upper_mark_eV": -4.3}}, "states_at_the_fermi_level_per_eV_per_atom": 0.39, "mean_states_per_eV_per_atom_in_ranges_from_the_fermi_level": {"−1.5 to 0 eV": 0.29, "−0.3 to 0 eV": 0.35, "0 to 0.3 eV": 0.45, "0 to 1.5 eV": 0.74}, "shares_at_the_fermi_level_percent": {"Ag 4d": 1, "the rest": 99}, "states_at_the_fermi_level_per_eV_per_atom_of_its_element": {"Ag 4d": 0.008}}, "structure": {"cell": {"a": 5.864, "c": 3.819}, "sites": [["K", "2c", "1/3", "2/3", 0], ["Ag", "1b", 0, 0, 0.5]], "relaxed_in": "r²SCAN", "starting_structure": "a calculated one from the Materials Cloud three-dimensional crystals database, as copied in the data set Massive Atomic Diversity"}, "ground_state": {"method": "r²SCAN", "program": "our DFT code", "energy_above_hull_meV_per_atom": 222, "magnetic_order": "none"}, "notes_on_the_results": {"notes": ["Within 1.5 eV of the Fermi level the density of states, per eV and atom and averaged over about 0.1 eV, is highest (1.20) at +1.05 eV. It stays above half of that from +0.38 to +1.33 eV. Within 1.5 eV of the Fermi level it is lowest (0.21) at −1.05 eV.", "The rest of the states lies in shells that aren't named, such as most elements' outer s, or in no orbital, as between the atoms. At the Fermi level it is so large that the named shells are a poor description. Most metals' empty p shells aren't projected on, so their neighbours' counts and shares take in part of that weight.", "The remaining notes are on the crystal's structure and ground state.", "Another structure of this formula, one from Alexandria in space group P-1, lies 184 meV per atom below the crystal."]}, "run_times": {"this_property": ["Our DFT code, r²SCAN single point with density of states (3 atoms, 441 k-points, 2,873-point k-mesh for the density of states): 12 s on 4 vCPUs (AMD EPYC)."]}}